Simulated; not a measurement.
{"material": "amorphous SiO₂/largely crystalline HfO₂ with an oxide layer of 75% Sc and 25% Ag", "family": "dipole layers between amorphous silica and largely crystalline hafnia", "design": {"dopant": "Sc", "codopant": "Ag", "share": 25}, "added_cations_1e14_per_cm2": {"Ag": 1.81, "Sc": 5.44}, "method": "Learned potentials made this structure. NEP89 quenched the two films, and PET-MAD relaxed them, and then, with every mass set to 25 u, melted the middle of the stack at 5000 K, held it at 3200 K for 4.5 ps, cooled it to 1400 K in 9 ps and then to 100 K, and relaxed it. r²SCAN at 500 eV (PAW, Γ point, dipole correction) then relaxed it for up to 12 steps, towards 0.12 eV/Å. Atoms tagged 0 stayed where the potentials put them, and those tagged 2 moved as one body. The undoped stacks' and crystalline oxides' values were calculated beforehand in the DFT code, with the same PAW files. A threshold shift is the vacuum step of a blank, which is the same stack with a layer of HfO₂, less this stack's.", "check_against_measurements": "This method missed its check: for six elements, differences between mean shifts were 0.32 V off, where 0.25 was allowed and predicting no change gives 0.44. That supports a large change's direction, and not its size. The other quantities are unchecked. No measured shift was compared for Ag. Measured with Sc alone, in other stacks: −0.05 V for a whole film of its oxide, with fixed charge taken out (Adachi et al., ECS Transactions 11(4), 157, 2007).", "limits": "There is no silicon channel, gate metal or fixed charge, and the layer was put at the interface by hand. The potentials have no explicit long-range electrostatics. PET-MAD's energies favour large dipoles more than r²SCAN's do, so it probably exaggerates differences between layers. The slab's free faces can set its gap. The melt's height is fixed by an assumed volume for each oxide, which the added thickness mostly repeats.", "note": "This is one small glass. Its step scatters from glass to glass by 0.6 to 1.2 V, depending on the layer, so only the mean of many is a prediction. A state's shares are as the DFT code divides it among the atoms, and another division would give other shares.", "zero_of_the_shifts": "The blank only adds HfO₂ to HfO₂, which should shift nothing, yet its vacuum step lies 0.26 ± 0.05 V from that of the stack with no layer, for an unknown cause. So the zero of these shifts is unsure by about that much, and those from the blank were mostly more negative than the measured ones.", "threshold_shift_of_all_cells_V": {"mean": -0.388, "standard_error": 0.074, "cells": 125, "mean_from_the_stack_with_no_layer": -0.122}, "r2SCAN": {"vacuum_step_hafnia_less_silica_eV": 0.497, "slab_gap_eV": 3.367, "highest_filled_state_shares": {"O": 0.42, "Si": 0.02, "Hf": 0.01, "Sc": 0.01, "Ag": 0.55}, "lowest_empty_state_shares": {"O": 0.54, "Si": 0.13, "Hf": 0.01, "Sc": 0.03, "Ag": 0.29}, "threshold_shift_V": -0.951, "largest_force_left_eV_per_angstrom": 0.101, "dopants": {"Ag": {"effective_coordination_number": 3.02, "oxygen_bond_angstrom": 2.286, "share_of_its_oxygens_on_Si": 0.8, "share_of_its_oxygens_on_Hf": 0.2}, "Sc": {"effective_coordination_number": 4.42, "oxygen_bond_angstrom": 2.07, "share_of_its_oxygens_on_Si": 0.44, "share_of_its_oxygens_on_Hf": 0.76}}, "Si_O_Si_bridges": 40, "oxygens_on_one_Si": 16, "O_O_bonds": 0}, "structure_from_the_learned_potentials": {"cell_angstrom": [10.5, 10.5, 29.0], "elements": "O O Si Si Si O O O Si O O Si O O Si O Si O Si Si O O O O O Si O Si O O O O Si O Si Si O O Si O O O O Si O O O O O O Si O O Si O O O O O O Si O Si O Si Si O O O Si Si O O O O O O O Hf O O Hf O Hf O Hf Hf O Hf O Hf Hf O O Hf O O O Hf O O O O O O Hf O O Hf O O Hf O O Hf O Hf O Hf O Hf Hf Hf O Hf O Hf O O O Hf O O O O O O O O O Hf O O Hf Sc O O Ag Ag Sc O O O Sc O Sc Sc Sc O O O O", "tags": "111000111001100110111010000111100000001000100111101011110011111010111000221111211121221112211211222122211221112111112111122122111212121122111112111111111111111111", "positions_angstrom": [[3.539, 10.355, 10.003], [8.191, 8.952, 10.623], [1.621, 3.096, 11.806], [5.177, 0.056, 6.954], [10.236, 8.836, 7.339], [8.065, 0.122, 8.653], [5.818, 0.182, 13.76], [9.82, 0.445, 10.866], [6.894, 4.77, 14.747], [1.141, 4.42, 7.733], [4.697, 5.555, 5.773], [0.804, 6.012, 11.113], [9.751, 0.344, 17.924], [2.021, 5.082, 5.368], [1.091, 3.98, 6.167], [0.244, 7.418, 14.135], [3.005, 0.03, 12.94], [6.965, 6.523, 6.916], [9.081, 9.99, 9.783], [4.658, 4.006, 9.349], [1.076, 6.29, 9.514], [5.476, 10.496, 8.517], [7.87, 6.748, 9.309], [4.266, 1.364, 6.554], [8.49, 2.088, 6.924], [3.159, 6.142, 5.899], [2.283, 10.496, 5.583], [5.087, 9.789, 9.889], [0.752, 4.355, 11.208], [9.882, 6.604, 11.571], [6.385, 2.206, 12.09], [9.384, 10.019, 6.544], [2.674, 8.983, 6.097], [4.204, 9.258, 6.674], [2.622, 1.268, 6.567], [8.585, 3.684, 6.58], [8.774, 4.814, 7.76], [2.877, 6.382, 7.486], [3.028, 1.359, 9.502], [6.706, 0.15, 6.347], [2.934, 7.616, 5.215], [1.292, 8.655, 6.928], [0.839, 9.595, 15.993], [8.154, 0.487, 7.075], [1.854, 2.555, 5.988], [5.65, 8.241, 9.853], [3.219, 4.75, 9.443], [3.686, 9.035, 12.815], [4.283, 2.41, 9.212], [9.471, 7.399, 7.147], [5.543, 0.89, 12.328], [7.084, 4.106, 5.989], [6.968, 7.218, 11.946], [0.068, 0.538, 12.339], [5.913, 10.31, 11.188], [5.949, 4.414, 13.388], [10.009, 3.853, 5.734], [5.543, 4.683, 8.137], [3.034, 0.486, 14.461], [2.031, 6.581, 11.956], [7.136, 7.729, 10.412], [8.029, 4.148, 11.774], [2.208, 9.56, 16.855], [2.164, 1.002, 8.126], [6.497, 3.813, 11.917], [2.068, 5.464, 8.549], [9.677, 10.494, 13.538], [2.074, 2.16, 10.53], [7.508, 3.615, 15.688], [8.352, 6.4, 7.779], [6.032, 5.204, 6.663], [10.206, 9.215, 8.92], [9.177, 3.276, 22.14], [1.671, 10.137, 21.522], [9.744, 1.661, 20.259], [1.519, 10.253, 12.323], [3.518, 0.049, 16.793], [7.719, 10.387, 16.326], [3.113, 8.537, 21.97], [6.072, 3.986, 19.023], [6.748, 2.155, 21.441], [9.534, 3.582, 16.592], [9.755, 8.62, 23.785], [5.583, 3.652, 20.859], [1.702, 1.542, 23.447], [2.882, 1.5, 21.784], [7.844, 1.028, 18.091], [4.731, 5.649, 20.927], [8.855, 7.153, 13.213], [3.931, 3.319, 21.936], [8.488, 1.357, 21.936], [0.286, 10.375, 19.646], [4.791, 9.622, 19.318], [6.612, 4.693, 22.681], [5.712, 0.04, 20.865], [5.772, 5.422, 15.74], [9.568, 6.97, 21.899], [7.014, 7.683, 23.712], [5.739, 6.557, 22.76], [9.935, 2.091, 15.43], [9.682, 10.112, 21.645], [1.306, 3.492, 21.647], [1.782, 8.588, 23.6], [7.42, 0.108, 19.724], [3.945, 1.153, 12.197], [0.428, 6.863, 23.36], [1.525, 6.752, 21.662], [1.884, 1.639, 19.885], [4.827, 7.529, 19.53], [2.051, 4.92, 19.872], [1.694, 4.967, 23.67], [4.369, 6.915, 16.267], [2.705, 3.66, 12.841], [8.099, 5.662, 14.174], [0.27, 7.144, 16.206], [1.909, 9.948, 18.414], [8.521, 5.18, 21.901], [9.028, 7.853, 16.639], [0.348, 3.279, 19.844], [1.082, 6.423, 17.935], [4.808, 0.862, 15.452], [2.825, 5.113, 21.961], [0.313, 3.325, 23.341], [9.774, 5.051, 20.157], [8.184, 8.48, 22.307], [9.697, 1.36, 23.628], [0.592, 6.682, 19.847], [10.157, 5.319, 15.934], [0.502, 2.121, 12.524], [7.181, 10.273, 22.304], [2.506, 4.725, 17.85], [9.718, 5.151, 23.681], [2.951, 7.828, 20.081], [5.198, 8.328, 21.523], [7.268, 6.826, 21.27], [3.964, 6.163, 18.137], [3.743, 6.703, 23.022], [4.109, 10.461, 22.208], [8.455, 2.908, 18.112], [5.933, 7.645, 17.656], [7.198, 8.497, 16.283], [5.262, 8.649, 15.417], [5.839, 1.435, 17.272], [0.489, 10.21, 23.234], [3.533, 1.046, 18.628], [10.342, 8.444, 19.601], [2.614, 8.037, 16.321], [9.17, 4.14, 9.944], [9.041, 3.042, 13.478], [3.864, 4.42, 14.247], [5.496, 4.268, 10.718], [0.71, 3.552, 17.886], [4.57, 1.653, 20.234], [5.555, 8.301, 13.469], [3.632, 3.067, 17.869], [2.337, 7.608, 13.497], [5.614, 3.444, 17.224], [9.718, 0.158, 15.594], [4.102, 6.72, 14.047], [4.654, 2.793, 15.212], [2.965, 5.24, 15.888], [7.532, 8.301, 14.262]]}, "structure_after_r2SCAN": {"cell_angstrom": [10.5, 10.5, 29.0], "elements": "O O Si Si Si O O O Si O O Si O O Si O Si O Si Si O O O O O Si O Si O O O O Si O Si Si O O Si O O O O Si O O O O O O Si O O Si O O O O O O Si O Si O Si Si O O O Si Si O O O O O O O Hf O O Hf O Hf O Hf Hf O Hf O Hf Hf O O Hf O O O Hf O O O O O O Hf O O Hf O O Hf O O Hf O Hf O Hf O Hf Hf Hf O Hf O Hf O O O Hf O O O O O O O O O Hf O O Hf Sc O O Ag Ag Sc O O O Sc O Sc Sc Sc O O O O", "tags": "111000111001100110111010000111100000001000100111101011110011111010111000221111211121221112211211222122211221112111112111122122111212121122111112111111111111111111", "positions_angstrom": [[3.502, 10.309, 9.942], [8.144, 8.916, 10.586], [1.511, 3.039, 11.752], [5.177, 0.056, 6.954], [10.236, 8.836, 7.339], [8.065, 0.122, 8.653], [5.669, 0.153, 13.751], [9.733, 0.444, 10.851], [6.677, 4.683, 14.76], [1.141, 4.42, 7.733], [4.697, 5.555, 5.773], [0.682, 5.94, 11.088], [9.434, 0.242, 17.825], [2.021, 5.082, 5.368], [1.091, 3.98, 6.167], [0.062, 7.376, 14.048], [2.878, -0.069, 12.851], [6.965, 6.523, 6.916], [9.052, 9.962, 9.778], [4.642, 3.993, 9.343], [1.049, 6.27, 9.508], [5.476, 10.496, 8.517], [7.851, 6.724, 9.292], [4.266, 1.364, 6.554], [8.49, 2.088, 6.924], [3.159, 6.142, 5.899], [2.283, 10.496, 5.583], [5.047, 9.747, 9.859], [0.63, 4.28, 11.13], [9.739, 6.496, 11.532], [6.256, 2.139, 12.008], [9.384, 10.019, 6.544], [2.674, 8.983, 6.097], [4.204, 9.258, 6.674], [2.622, 1.268, 6.567], [8.585, 3.684, 6.58], [8.774, 4.814, 7.76], [2.877, 6.382, 7.486], [3.009, 1.339, 9.507], [6.706, 0.15, 6.347], [2.934, 7.616, 5.215], [1.292, 8.655, 6.928], [0.58, 9.478, 15.918], [8.154, 0.487, 7.075], [1.854, 2.555, 5.988], [5.614, 8.207, 9.769], [3.21, 4.738, 9.429], [3.559, 8.942, 12.707], [4.262, 2.397, 9.221], [9.471, 7.399, 7.147], [5.423, 0.828, 12.31], [7.084, 4.106, 5.989], [6.875, 7.163, 11.88], [-0.032, 0.48, 12.327], [5.829, 10.227, 11.195], [5.783, 4.296, 13.382], [10.009, 3.853, 5.734], [5.543, 4.683, 8.137], [2.871, 0.342, 14.377], [1.885, 6.486, 11.979], [7.082, 7.702, 10.372], [7.932, 4.09, 11.848], [1.941, 9.465, 16.793], [2.164, 1.002, 8.126], [6.39, 3.744, 11.934], [2.068, 5.464, 8.549], [9.549, 10.424, 13.493], [1.998, 2.114, 10.488], [7.309, 3.559, 15.716], [8.352, 6.4, 7.779], [6.032, 5.204, 6.663], [10.206, 9.215, 8.92], [8.694, 3.1, 22.017], [1.188, 9.961, 21.398], [9.348, 1.476, 20.181], [1.393, 10.16, 12.235], [3.219, -0.002, 16.733], [7.442, 10.32, 16.32], [2.631, 8.361, 21.847], [5.89, 3.684, 19.015], [6.203, 1.963, 21.541], [9.347, 3.536, 16.462], [9.272, 8.445, 23.662], [5.141, 3.455, 20.814], [1.219, 1.366, 23.323], [2.4, 1.324, 21.66], [7.582, 1.08, 18.066], [4.286, 5.451, 20.821], [8.674, 7.071, 13.19], [3.448, 3.143, 21.813], [8.005, 1.182, 21.813], [-0.105, 10.215, 19.575], [4.476, 9.433, 19.188], [6.129, 4.517, 22.558], [5.251, -0.108, 20.771], [5.482, 5.263, 15.711], [9.085, 6.795, 21.776], [6.531, 7.508, 23.588], [5.256, 6.381, 22.637], [9.692, 1.991, 15.362], [9.199, 9.936, 21.522], [0.823, 3.317, 21.524], [1.3, 8.412, 23.477], [7.016, 0.206, 19.67], [3.825, 1.071, 12.135], [-0.055, 6.687, 23.237], [1.042, 6.576, 21.538], [1.444, 1.498, 19.756], [4.467, 7.374, 19.465], [1.625, 4.779, 19.757], [1.211, 4.792, 23.546], [4.15, 6.836, 16.211], [2.605, 3.614, 12.753], [7.822, 5.654, 14.205], [0.053, 7.074, 16.112], [1.571, 9.822, 18.335], [8.038, 5.004, 21.778], [8.794, 7.736, 16.534], [-0.144, 3.129, 19.641], [0.777, 6.316, 17.832], [4.605, 0.759, 15.439], [2.342, 4.937, 21.838], [-0.169, 3.149, 23.218], [9.349, 4.912, 20.034], [7.701, 8.304, 22.183], [9.214, 1.184, 23.505], [0.158, 6.52, 19.728], [10.021, 5.228, 15.736], [0.434, 2.052, 12.509], [6.698, 10.098, 22.181], [2.181, 4.652, 17.769], [9.235, 4.975, 23.558], [2.552, 7.651, 19.967], [4.715, 8.152, 21.4], [6.768, 6.681, 21.114], [3.711, 6.008, 18.047], [3.26, 6.528, 22.898], [3.626, 10.285, 22.085], [8.487, 2.893, 18.155], [5.683, 7.509, 17.573], [6.97, 8.43, 16.261], [5.051, 8.612, 15.368], [5.642, 1.419, 17.182], [0.006, 10.034, 23.111], [3.065, 1.012, 18.536], [9.932, 8.29, 19.465], [2.393, 7.958, 16.247], [8.976, 4.139, 9.976], [8.937, 2.958, 13.456], [3.677, 4.346, 14.231], [5.473, 4.269, 10.702], [0.486, 3.43, 17.726], [4.121, 1.492, 20.13], [5.397, 8.236, 13.441], [3.325, 2.99, 17.823], [2.18, 7.566, 13.48], [5.251, 3.396, 17.199], [9.45, 0.055, 15.58], [3.954, 6.671, 14.013], [4.396, 2.684, 15.172], [2.71, 5.176, 15.804], [7.351, 8.259, 14.222]]}, "run_times": ["melt and quench of 2 cells with the learned potential PET-MAD, 64 runs (162 atoms): 1,986 to 4,595 s each on 4 vCPUs (AMD EPYC, Intel Xeon).", "r²SCAN relaxation, 125 runs (162 atoms): 136 to 668 s each on 16 vCPUs (AMD EPYC, Intel Xeon).", "HSE06 single point, 4 runs (162 atoms): 524 to 683 s each on 16 vCPUs (AMD EPYC)."]}